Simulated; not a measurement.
{"series": "Layers of C6H6* (C6H6 is benzene, C6H6), on the faces of conductors", "what_changes": "the face", "about": "These values are gathered from the members' own records, and the series may have further members that aren't given here. A pair of members is compared in the methods that have both. The methods disagree on it if two put it in opposite orders, each by more than any stated margin, and it's otherwise too close to tell if one is within that margin. Signs are counted likewise. A percentage is null where the mean size is within the margin. Agreement between methods doesn't show that they're right.", "quantities": [{"quantity": "the rise in the mean energy of a copy from a lone one to 1.5 a nm², with the layer's energy taken as linear between the calculated counts, in eV", "methods_and_checks": ["Plane-wave PAW DFT. rev-vdW-DF2 made the structures and vibrations, from starts that learned potentials proposed, and r²SCAN+rVV10, optB88-vdW and RPBE are single points on those structures. optB88-vdW is close kin to rev-vdW-DF2, so their agreement shows little. RPBE has no dispersion, so it binds large fragments too weakly, to the slab and to each other. A star marks what is adsorbed. Energies are electronic, with no zero-point energy unless they say so. PET-MAD ran with D3 dispersion. Each layer is the lowest that was found with every copy whole and touching the slab, and with no atom of the slab over about 1.8 Å from its site. It has to repeat with the cell, so an order that doesn't fit is missed. Copies may not come within bonding distance, of about 1.25 single bonds, except by metal, Si or B atoms, or as bare P. Nothing here tests a layer against breaking up, or against a compound of the film. Against the 7 densest layers seen in vacuum on Ru and Rh, the mean absolute error was 0.10 of a layer (17% of the mean size) in rev-vdW-DF2, 0.14 (23%) in r²SCAN+rVV10, 0.10 (17%) in optB88-vdW and 0.08 (14%) in RPBE. Ours end where one more molecule binds by under 30 kT, partly at assumed temperatures, and Cl's and Br's were 56% and 31% too dense in rev-vdW-DF2, though slow sticking may limit the measured ones. Against 2 measured falls of binding with coverage on Ru, the mean absolute error was 0.18 eV (41% of the mean size) in rev-vdW-DF2, 0.15 (34%) in r²SCAN+rVV10, 0.18 (40%) in optB88-vdW and 0.07 (16%) in RPBE. So rev-vdW-DF2 met our pass mark (20% in the layers, and 0.2 eV and 50% in the falls). No measured case was of a large ligand, or on Mo or a compound."], "members": [{"member": "Al₃Ti(110)", "note": "Its own record lists doubts.", "rev-vdW-DF2": 0.01, "r²SCAN+rVV10": 0.02, "optB88-vdW": -0.02, "RPBE": 0.02}, {"member": "C49-TiSi₂(021)", "note": "Its own record lists doubts.", "rev-vdW-DF2": 0.0, "r²SCAN+rVV10": 0.01, "optB88-vdW": -0.02, "RPBE": 0.02}, {"member": "C54-TiSi₂(111)", "rev-vdW-DF2": 0.0, "r²SCAN+rVV10": 0.0, "optB88-vdW": -0.02, "RPBE": 0.03}, {"member": "C54-TiSi₂(131)", "rev-vdW-DF2": 0.21, "r²SCAN+rVV10": 0.2, "optB88-vdW": 0.17, "RPBE": 0.13}, {"member": "CsCl-type RuSi(110)", "note": "Its own record lists doubts.", "r²SCAN+rVV10": 0.54, "optB88-vdW": 0.45}, {"member": "Mo(110)", "rev-vdW-DF2": 0.08, "r²SCAN+rVV10": 0.08, "optB88-vdW": 0.07, "RPBE": 0.1}, {"member": "Mo(111)", "rev-vdW-DF2": -0.06, "r²SCAN+rVV10": -0.08, "optB88-vdW": -0.06, "RPBE": -0.04}, {"member": "Mo(321)", "rev-vdW-DF2": 0.03, "r²SCAN+rVV10": 0.02, "optB88-vdW": 0.03, "RPBE": 0.04}, {"member": "Mo₃Si(110)", "rev-vdW-DF2": -0.01, "r²SCAN+rVV10": -0.01, "optB88-vdW": -0.03, "RPBE": 0.01}, {"member": "Mo₅Si₃(110)", "rev-vdW-DF2": -0.02, "r²SCAN+rVV10": -0.01, "optB88-vdW": -0.04, "RPBE": 0.01}, {"member": "Ru(0001)", "rev-vdW-DF2": 0.2, "r²SCAN+rVV10": 0.22, "optB88-vdW": 0.16, "RPBE": 0.17}, {"member": "Ru(10-11)", "rev-vdW-DF2": 0.14, "r²SCAN+rVV10": 0.16, "optB88-vdW": 0.1, "RPBE": 0.12}, {"member": "Ru(10-15)", "rev-vdW-DF2": 0.08, "r²SCAN+rVV10": 0.09, "optB88-vdW": 0.07, "RPBE": 0.1}, {"member": "TiN(100)", "rev-vdW-DF2": -0.01, "r²SCAN+rVV10": -0.01, "optB88-vdW": -0.02, "RPBE": 0.04}, {"member": "TiSi(210)", "rev-vdW-DF2": 0.01, "r²SCAN+rVV10": 0.01, "optB88-vdW": -0.01, "RPBE": 0.03}, {"member": "Ti₅Si₃(0001)", "note": "Its own record lists doubts.", "rev-vdW-DF2": 0.05, "r²SCAN+rVV10": 0.07, "optB88-vdW": 0.03, "RPBE": 0.07}, {"member": "W(110)", "rev-vdW-DF2": 0.08, "r²SCAN+rVV10": 0.07, "optB88-vdW": 0.08, "RPBE": 0.11}, {"member": "hexagonal MoSi₂(10-11)", "rev-vdW-DF2": -0.01, "r²SCAN+rVV10": 0.0, "optB88-vdW": -0.03, "RPBE": 0.0}, {"member": "tetragonal MoSi₂(110)", "rev-vdW-DF2": 0.01, "r²SCAN+rVV10": 0.02, "optB88-vdW": 0.0, "RPBE": 0.03}, {"member": "tetragonal MoSi₂(112)", "rev-vdW-DF2": 0.1, "r²SCAN+rVV10": 0.12, "optB88-vdW": 0.08, "RPBE": 0.17}, {"member": "tetragonal WSi₂(112)", "rev-vdW-DF2": 0.08, "r²SCAN+rVV10": 0.12, "optB88-vdW": 0.07, "RPBE": 0.14}, {"member": "β-Mo₂N(001)", "rev-vdW-DF2": -0.02, "r²SCAN+rVV10": -0.02, "optB88-vdW": -0.02, "RPBE": 0.11}, {"member": "γ-TiAl(110)", "note": "Its own record lists doubts.", "rev-vdW-DF2": 0.0, "r²SCAN+rVV10": 0.01, "optB88-vdW": -0.02, "RPBE": 0.02}]}]}